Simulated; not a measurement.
{"formula": "Ba5In2Bi", "space_group": "I4/mcm", "property": "electric field gradients and quadrupole couplings", "method": {"name": "r²SCAN", "program": "dft", "known_error": "These runs use the DFT code's usual PAW data, as the ground state did."}, "notes": ["Spin–orbit coupling is left out, which can move the gradients at and beside In and Bi. In our tests it moved some heavy elements' by next to nothing, and Bi's in Bi₂Se₃ by over half.", "The gradients are those of the magnetic state, whose order, uneven filling of the orbitals or slight distortion can give a site a gradient or an asymmetry that the structure's symmetry forbids. Where it makes a site's atoms differ, the largest is given. An NQR line leaves out the hyperfine field of that order, which would split it."], "caution": "Some of these results are doubtful; see the notes after them.", "structure": {"cell": {"a": 9.303, "c": 16.476}, "sites": [["Ba", "4c", 0, 0, 0], ["Ba", "16l", 0.1768, 0.6768, 0.1451], ["In", "8h", 0.3889, 0.8889, 0], ["Bi", "4a", 0, 0, 0.25]], "relaxed_in": "r²SCAN", "starting_structure": "a calculated one from the Alexandria database"}, "values": {"sites": {"Ba1": {"Vzz_1e21_V_per_m2": 7.97, "asymmetry": 0.0, "isotope": "137Ba", "quadrupole_coupling_size_MHz": 45.5, "highest_NQR_line_MHz": 22.7}, "Ba2": {"Vzz_1e21_V_per_m2": 3.17, "asymmetry": 0.82, "isotope": "137Ba", "quadrupole_coupling_size_MHz": 18.1, "highest_NQR_line_MHz": 9.99}, "In": {"Vzz_1e21_V_per_m2": 5.98, "asymmetry": 0.23, "isotope": "115In", "quadrupole_coupling_size_MHz": 112, "highest_NQR_line_MHz": 18.5}, "Bi": {"Vzz_1e21_V_per_m2": 7.54, "asymmetry": 0.0, "Vzz_axis": "along c", "isotope": "209Bi", "quadrupole_coupling_size_MHz": 76.9, "highest_NQR_line_MHz": 12.8}}}, "ground_state": {"method": "r²SCAN", "program": "dft", "energy_above_hull_meV_per_atom": 7, "magnetic_order": "ferromagnetic", "kind_of_order_is_decided_in_this_method": false}, "notes_on_the_results": {"notes": ["The gradients are for atoms at rest. Vzz is the tensor's principal value of largest size. A coupling is the size of eQVzz/h, for the isotope's tabulated quadrupole moment Q (Stone, IAEA, INDC(NDS)-0833, 2021, and for Bi arXiv:2503.19488). A site's number counts its element's sites in the structure's order.", "By Löwdin's projections in the DFT code, Bi's p orbital along the axis of Vzz holds 1.31 electrons, and the two across it 1.32 each on average. These counts move charge from anions to cations, so they compare only between sites with like neighbours, and to about 0.03 electron. In our tests an imbalance of under 0.2 electron followed the gradient poorly.", "At Ba1, Ba2 and In, a coarser mesh of k-points may change the gradient by up to a quarter, or by 0.04 × 10²¹ V/m² where it is small.", "Where the asymmetry is near 1, Vzz's sign and axis say little.", "The remaining notes are on the crystal's structure and ground state.", "The magnetic order is undecided, since the lowest states are too close to rank with confidence. DFT often gives a metal weak moments that the real one lacks, so this one's may not be real."]}, "run_times": {"this_property": ["r²SCAN single point with electric field gradients (16 atoms, 256 k-points, spin-polarised): 2.0 min on 16 vCPUs (Intel Xeon).", "r²SCAN single point with electric field gradients on a coarser k-mesh as a check (16 atoms, 147 k-points, spin-polarised): 3.1 min on 4 vCPUs (Intel Xeon).", "r²SCAN single point (16 atoms, 147 k-points, spin-polarised): 59 s on 16 vCPUs (AMD EPYC).", "Together these used 60 vCPU-minutes."]}}